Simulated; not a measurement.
{"material": "amorphous In₆₂Zn₃₈ oxide", "family": "amorphous oxide semiconductors", "design": {"base": "In", "second": "Zn", "second_percent": 38, "third": null, "third_percent": 0, "fourth": null, "fourth_percent": 0}, "nominal_atomic_percent": {"In": 26.84, "O": 56.71, "Zn": 16.45}, "method": "One cell of this glass, which learned potentials quenched from the melt and DFT then relaxed. One cell's values scatter about the glass's. Springs kept the hot anions from pairing. So fast a quench leaves more disorder than a real glass has, and the composition may really crystallise or unmix. VASP then calculated the cells in r²SCAN+rVV10 at one k-point, without spin. A cell counts as relaxed if no force is over 0.15 eV/Å. A learned potential proposes how the ions follow a strain or a field, and directions in which it slides are pinned. That can leave one cell's modulus a fifth too high. The moduli are Voigt's averages, an upper bound. Neighbours are counted within 1.32 times the cation's usual distance to its three nearest anions, and their means are over the cations. The mean bond length averages each kind of bond's median. The formation energy is from the elements' crystals and molecules, whose runs had their own cutoff and k-meshes, with no correction. The electrons' responses are plain r²SCAN's. ε∞ is from our DFT code, by perturbation theory on a 3×3×3 mesh, with the cells as VASP had relaxed them. The ions' part of κ is VASP's, with Born charges from a finite field at one k-point. The spectrum is VASP's, of independent electrons on a 3×3×3 mesh, with the empty bands raised by HSE06's shift. Tauc's line is fitted where α is 30,000 to 200,000 per cm, and no gap is given where it ends well below the cells' lowest transitions. The index is at 633 nm, from our DFT code's ε∞, with that spectrum's dispersion.", "check_against_measurements": {"summary": "Against measurements on dense films and bulk glasses of oxides and oxynitrides, this method's mean error, and its root-mean-square error in a change, were: density 1% low and 5% (45 cases); Young's modulus 18% low and 21% (29 cases); index 1% high and 3% (34 cases); dielectric constant κ 3% low and 37% (76 cases); Tauc gap 13% low and 23% (31 cases, and 1 with no value). Over amorphous materials of all sorts, they were 1% high and 2% for 50 bond lengths, and 1% high and 13% for 53 coordination numbers. No formation energy or thermal conductivity was compared. Those cases had ε∞ from VASP's finite field at one k-point, so the index and κ with our DFT code's ε∞ haven't been compared with measurements.", "properties": {"density": {"bar": "met", "least_change_taken_as_resolved": "12%"}, "Young's modulus": {"bar": "missed, with an error in a change of 21% (23% among films), against a bar of 11% and 64% for predicting no change", "least_change_taken_as_resolved": "26%"}, "refractive index": {"bar": "missed, with an error in a change of 4.1% among films, against a bar of 3.5% and 19% for predicting no change", "least_change_taken_as_resolved": "7%"}, "dielectric constant κ": {"bar": "missed, with an error in a change of 37% (45% among films), against a bar of 15% and 90% for predicting no change", "least_change_taken_as_resolved": "57%"}, "mean bond length": {"bar": "missed, with an error in a change of 2.7% among films, against a bar of 2% and 22% for predicting no change", "least_change_taken_as_resolved": "4%"}, "mean coordination number": {"bar": "missed, with an error in a change of 13% (15% among films), against a bar of 10% and 69% for predicting no change", "least_change_taken_as_resolved": "17%"}}}, "atoms_in_the_cell": {"In": 26, "O": 55, "Zn": 16}, "density_g_per_cm3": 6.601, "youngs_modulus_gpa": 115.609, "mean_coordination": 5.119, "mean_bond_length_angstrom": 2.11, "formation_energy_ev_per_atom": -1.712, "static_dielectric_constant": 14.418, "refractive_index": 2.198, "bulk_modulus_gpa": 125.042, "shear_modulus_gpa": 42.949, "electronic_dielectric_constant": 4.507, "hse06_gap_between_levels_at_gamma_ev": 2.331, "failures": [], "structure_from_the_learned_potential": {"cubic_cell_side_angstrom": 10.759, "positions_angstrom": {"In": [[8.977, 6.777, 3.642], [5.916, 10.574, 10.663], [0.563, 0.994, 1.279], [8.752, 2.252, 10.649], [8.561, 10.406, 2.558], [10.315, 7.488, 0.823], [5.824, 8.245, 2.195], [1.733, 6.772, 9.255], [4.076, 6.603, 7.024], [9.497, 3.531, 6.511], [7.679, 7.737, 8.729], [9.887, 6.606, 6.717], [4.809, 7.768, 9.831], [2.622, 7.697, 1.648], [5.029, 5.27, 3.805], [3.637, 2.087, 10.424], [6.89, 6.786, 5.807], [3.706, 8.66, 4.561], [1.67, 8.961, 6.954], [4.488, 4.962, 0.508], [6.629, 4.416, 8.692], [0.29, 1.41, 8.453], [1.351, 5.653, 4.576], [6.209, 2.364, 2.363], [9.479, 0.259, 5.755], [4.213, 0.612, 7.311]], "O": [[8.053, 10.119, 4.542], [6.005, 6.703, 0.579], [8.254, 8.04, 6.73], [9.185, 0.135, 7.817], [2.832, 3.636, 1.022], [1.086, 6.385, 2.379], [7.119, 9.647, 1.36], [4.932, 1.241, 1.262], [4.132, 0.349, 9.331], [6.147, 0.658, 6.538], [2.653, 1.525, 3.65], [2.434, 0.552, 0.747], [7.075, 1.334, 9.853], [5.856, 4.421, 2.039], [5.33, 8.259, 5.93], [3.195, 2.313, 6.615], [4.973, 3.644, 9.772], [8.585, 5.433, 5.361], [0.331, 5.592, 10.393], [0.469, 4.8, 6.469], [5.087, 9.888, 3.528], [5.567, 2.881, 4.254], [1.226, 10.3, 8.587], [4.182, 7.06, 3.009], [6.889, 6.957, 3.612], [9.81, 3.087, 8.706], [0.336, 7.715, 7.971], [2.527, 7.265, 5.656], [5.817, 6.399, 8.416], [0.341, 3.828, 3.539], [8.646, 2.214, 5.052], [3.092, 10.242, 5.996], [5.358, 5.375, 5.832], [3.224, 8.171, 8.416], [10.619, 3.011, 0.898], [8.491, 5.766, 8.228], [1.918, 2.645, 9.164], [7.879, 4.207, 10.456], [0.268, 1.806, 6.345], [8.17, 1.872, 2.037], [3.274, 6.496, 10.757], [3.066, 4.465, 4.111], [10.105, 0.574, 10.415], [7.412, 3.069, 7.333], [6.235, 9.141, 9.16], [10.383, 0.64, 3.056], [1.328, 8.395, 0.065], [2.267, 9.249, 3.059], [4.281, 9.078, 0.699], [9.157, 8.264, 10.069], [9.738, 8.586, 2.549], [0.492, 9.952, 5.441], [2.805, 5.366, 8.109], [9.112, 5.881, 1.763], [10.661, 7.208, 4.788]], "Zn": [[2.125, 3.232, 2.81], [6.746, 2.428, 5.651], [2.521, 9.911, 10.062], [7.461, 1.024, 8.031], [9.663, 2.496, 3.408], [3.753, 2.719, 4.87], [9.543, 4.87, 9.522], [7.37, 5.451, 1.099], [2.119, 3.74, 7.425], [10.753, 4.785, 1.858], [0.478, 8.936, 3.795], [6.285, 9.893, 5.234], [3.573, 0.12, 2.447], [1.683, 0.871, 5.255], [1.272, 3.858, 10.493], [10.138, 9.621, 9.174]]}}, "structure_relaxed_by_dft": {"cubic_cell_side_angstrom": 10.73, "positions_angstrom": {"In": [[8.932, 6.776, 3.653], [5.904, 10.556, 10.626], [0.581, 0.978, 1.3], [8.747, 2.248, 10.622], [8.536, 10.391, 2.54], [10.277, 7.462, 0.841], [5.812, 8.224, 2.2], [1.719, 6.77, 9.242], [4.045, 6.569, 7.003], [9.462, 3.523, 6.495], [7.677, 7.737, 8.696], [9.873, 6.591, 6.699], [4.806, 7.748, 9.793], [2.612, 7.686, 1.639], [5.026, 5.257, 3.795], [3.636, 2.087, 10.39], [6.86, 6.719, 5.842], [3.689, 8.636, 4.547], [1.661, 8.946, 6.93], [4.474, 4.962, 0.514], [6.615, 4.396, 8.67], [0.294, 1.401, 8.434], [1.345, 5.637, 4.552], [6.204, 2.369, 2.349], [9.444, 0.251, 5.741], [4.196, 0.606, 7.282]], "O": [[8.027, 10.088, 4.52], [5.992, 6.701, 0.575], [8.234, 8.026, 6.692], [9.181, 0.129, 7.809], [2.83, 3.637, 1.007], [1.081, 6.375, 2.371], [7.094, 9.621, 1.355], [4.93, 1.247, 1.252], [4.147, 0.356, 9.301], [6.133, 0.645, 6.522], [2.627, 1.522, 3.615], [2.44, 0.563, 0.734], [7.071, 1.336, 9.831], [5.846, 4.415, 2.029], [5.302, 8.202, 5.916], [3.181, 2.301, 6.587], [4.964, 3.645, 9.746], [8.552, 5.401, 5.355], [0.332, 5.582, 10.383], [0.467, 4.786, 6.449], [5.079, 9.856, 3.52], [5.556, 2.888, 4.231], [1.252, 10.282, 8.559], [4.164, 7.04, 2.996], [6.847, 6.918, 3.621], [9.79, 3.082, 8.698], [0.323, 7.713, 7.964], [2.504, 7.239, 5.639], [5.808, 6.382, 8.376], [0.337, 3.833, 3.535], [8.616, 2.2, 5.038], [3.085, 10.212, 5.961], [5.318, 5.32, 5.834], [3.214, 8.155, 8.388], [10.614, 2.995, 0.899], [8.474, 5.759, 8.2], [1.921, 2.628, 9.131], [7.87, 4.198, 10.431], [0.266, 1.814, 6.333], [8.166, 1.872, 2.03], [3.262, 6.491, 10.722], [3.06, 4.457, 4.087], [10.088, 0.557, 10.411], [7.397, 3.058, 7.31], [6.229, 9.126, 9.124], [10.362, 0.626, 3.071], [1.3, 8.388, 0.067], [2.255, 9.234, 3.045], [4.26, 9.063, 0.691], [9.122, 8.235, 10.064], [9.689, 8.568, 2.547], [0.481, 9.926, 5.435], [2.767, 5.352, 8.098], [9.085, 5.868, 1.783], [10.628, 7.189, 4.779]], "Zn": [[2.115, 3.235, 2.786], [6.721, 2.41, 5.632], [2.543, 9.884, 10.035], [7.443, 1.008, 8.005], [9.641, 2.495, 3.408], [3.74, 2.701, 4.839], [9.527, 4.869, 9.499], [7.357, 5.442, 1.098], [2.083, 3.725, 7.387], [10.716, 4.767, 1.841], [0.467, 8.924, 3.78], [6.277, 9.832, 5.24], [3.578, 0.122, 2.429], [1.666, 0.878, 5.229], [1.276, 3.852, 10.448], [10.15, 9.575, 9.175]]}}, "run_times": ["melt and quench on the learned potential PET-MAD-S 1.6, 2 runs (97 atoms): 3,447 to 5,410 s each on 16 vCPUs (AMD EPYC, Intel Xeon).", "r²SCAN response to a field in our DFT code, 4 runs (97 atoms): 27 to 47 s each on one H100."]}